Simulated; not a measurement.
{"formula": "Hf2NiRuSb2", "space_group": "I-42d", "property": "surface energy and band edges", "of": {"face": "(0 0 1)", "terminations": ["NiRu, with Hf2Sb2 at 1.54 Å beneath it as cut", "Hf2Sb2, with NiRu at 1.54 Å beneath it as cut"]}, "method": {"name": "r²SCAN on a slab, with HSE06 for the band edges that are marked so", "program": "dft", "known_error": "In our tests on ten faces, ionisation energies were on average 0.4 eV off in HSE06 and 0.8 in r²SCAN, and up to 1.1 and 1.7 too low (MgO), and seven faces' affinities 0.3 and 0.4 eV off on average, and up to 0.9 and 1.2; the surface energy is untested."}, "notes": ["The slab has no spin, so any moment that Ni would take up at the face is left out.", "The band edges given are the crystal's own.", "The surface stress is rough: in our test on one face of a metal, it went from 0.8 to 1.9 N/m with the mesh and the thickness.", "The slab's two sides differ, so its energy and stress are their means, and any pair of numbers is in the order of the terminations.", "The slab is bare and stoichiometric. A learned potential (PET-OMat) chose its cut and starting positions, from which r²SCAN relaxed it, with its middle held. A reconstruction may have been missed.", "The values leave out spin–orbit coupling."], "caution": "Some of these results are doubtful; see the notes after them.", "structure": {"cell": {"a": 6.184, "c": 12.343}, "sites": [["Hf", "8d", 0.2479, 0.25, 0.125], ["Ni", "4a", 0, 0, 0], ["Ru", "4b", 0, 0, 0.5], ["Sb", "8d", 0.7551, 0.25, 0.125]], "relaxed_in": "r²SCAN", "starting_structure": "a calculated one from the Open Quantum Materials Database", "slab": {"atoms": 36, "thickness_A": 18.5, "surface_cell": {"a": 6.18, "b": 6.18, "gamma": 90.0}}}, "values": {"mean_surface_energy_J_per_m2": 1.98, "ionisation_energy_eV": [4.06, 3.81], "electron_affinity_eV": [3.49, 3.24], "ionisation_energy_hse06_eV": [4.17, 3.96], "electron_affinity_hse06_eV": [3.41, 3.2], "work_function_eV": [3.61, 3.36], "mean_tensile_surface_stress_averaged_over_directions_N_per_m": 1.4, "outer_atoms_move_out_from_slab_middle_A": [{"Ni": -0.28, "Ru": -0.16}, {"Hf": -0.16, "Sb": 0.1}]}, "ground_state": {"method": "r²SCAN", "program": "dft", "energy_above_hull_meV_per_atom": 0, "magnetic_order": "none"}, "notes_on_the_results": {"notes": ["The slab has no gap, because its faces have states of their own or charge passes between them. Moments or a larger reconstruction could open a gap and lower the energy.", "The band edges in HSE06 rest on its gap for the crystal, of 0.76 eV. In our tests on eight semiconductors of Ru or Ir, HSE06's gaps were 0.3 eV wider than measured on average, and r²SCAN's were the nearer in six.", "HSE06 was run on a mesh that is coarse for a slab with no gap, so its band edges are less sure.", "The cut breaks 10.5 Hf–Sb (3.09 Å), 5.2 Hf–Ni (2.67 Å), 5.2 Hf–Ru (2.68 Å), 5.2 Ni–Sb (2.66 Å) and 5.2 Ru–Sb (2.69 Å) bonds per nm², for the two new faces together.", "Another cut of this face gives 1.9 J/m², as the mean of its two sides.", "The remaining notes are on the crystal's structure and ground state.", "Without spin–orbit coupling, a narrow gap in r²SCAN of a compound of Sb, Te, Hg or Tl can be too wide as well as too narrow."]}, "run_times": {"this_property": ["The learned potential PET-OMat, first guess at the structure, which DFT may not use (12 atoms): 10 s on 4 vCPUs (AMD EPYC).", "The learned potential PET-OMat, screening and relaxations of candidate slabs, 4 runs (at most 128 atoms): from 28 s (1 face) to 3.4 min (12 faces) on 16 vCPUs, summing to 5.8 min.", "r²SCAN relaxation in a fixed cell, 14 runs (cell with vacuum): from 49 s (24 atoms, 16 k-points, 6 steps) to 6.9 min (36 atoms, 36 k-points, 7 steps) on 16 vCPUs (Intel Xeon), summing to 33 min.", "r²SCAN single point, 24 runs: from 16 s (24 atoms, 12 k-points, cell with vacuum) to 9.9 min (36 atoms, 72 k-points, cell with vacuum) on 16 vCPUs, summing to 61 min.", "r²SCAN single point, 5 runs: from 23 s (12 atoms, 128 k-points) to 83 s (12 atoms, 140 k-points) on 4 vCPUs (Intel Xeon), summing to 4.8 min.", "r²SCAN single point with band energies, 2 runs (cell with vacuum): 8.3 min (60 atoms, 16 k-points, bands at 20 k-points) and 12 min (72 atoms, 36 k-points, bands at 14 k-points) on 16 vCPUs (Intel Xeon).", "r²SCAN single point with band energies (12 atoms, 75 k-points, bands at 1 k-point): 18 s on 4 vCPUs (Intel Xeon).", "HSE06 single point with band energies (12 atoms, 75 k-points, bands at 3 k-points): 34 s on 16 vCPUs (AMD EPYC).", "HSE06 single point, 5 runs (cell with vacuum): from 2.8 min (24 atoms, 12 k-points) to 17 min (48 atoms, 8 k-points) on 16 vCPUs (Intel Xeon), summing to 32 min.", "Together these used 41 vCPU-hours.", "These runs were for 6 cuts of its faces together."]}}